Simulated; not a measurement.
{"formula": "La3MoO7", "space_group": "P2_12_12_1", "property": "refractive index and optical absorption", "method": {"name": "r²SCAN+U by independent particles, moved to HSE06's gap, without excitons, local fields, phonons or spin–orbit coupling", "program": "dft", "known_error": "We have no test on magnets, and in our tests on 54 other crystals with direct gaps over 1.2 eV, it missed the refractive index measured below the gap by 3% on average."}, "notes": ["In a magnet one shift for all transitions is crude, and those within an ion's own shell, which colour many such crystals, are missing. r²SCAN+U misplaces the f levels of La, so the transitions from or to them are unreliable.", "The onsets share the error of HSE06's gap. In our one test on a magnet of a 4d or 5d metal HSE06's gap was about 2 eV wider than the measured one, and in 44 magnetic insulators of 3d metals it missed by 0.7 eV on average.", "Coordinates of k are in the reciprocal axes of the conventional cell.", "The remaining notes are on the crystal's structure and ground state.", "The gap in r²SCAN+U may be too narrow, but a U on Mo or W can also open a gap in a crystal that is really a metal.", "r²SCAN+U can choose the wrong magnetic order, or give one to a crystal that really has none.", "A U can give moments to a compound with one d electron that really has none, as it does the metal SrVO₃, and VO₂, whose ions really pair."], "caution": "Some of these results are doubtful; see the notes after them.", "values": {"refractive_index_at_long_wavelengths": 2.2, "electronic_permittivity": 4.82, "refractive_index_at_589_nm": 2.34, "refractive_index_at_589_nm_by_polarisation": {"along a": 2.3, "along b": 2.31, "along c": 2.41}, "birefringence_at_long_wavelengths": 0.061, "birefringence_at_589_nm": 0.109, "abbe_number": null, "onset_of_direct_absorption_at_1_per_μm_eV": 2.18, "onset_above_band_gap_eV": 0.19, "onset_of_direct_absorption_at_10_per_μm_eV": 3.38, "direct_absorption_at_589_nm_per_μm": 0, "efficiency_of_an_ideal_solar_cell_0.5_μm_thick_by_direct_absorption_percent": 9.3}, "structure": {"cell": {"a": 7.652, "b": 7.738, "c": 11.098}, "sites": [["La", "4a", 0.0294, 0.0093, 0.2462], ["La", "4a", 0.1919, 0.2539, 0.5198], ["La", "4a", 0.2012, 0.2445, 0.9656], ["Mo", "4a", 0.0028, 0.4988, 0.7499], ["O", "4a", 0.0105, 0.7617, 0.3813], ["O", "4a", 0.039, 0.748, 0.118], ["O", "4a", 0.0758, 0.2555, 0.7422], ["O", "4a", 0.1279, 0.5534, 0.6113], ["O", "4a", 0.175, 0.9653, 0.6293], ["O", "4a", 0.1922, 0.5313, 0.8695], ["O", "4a", 0.2112, 0.9623, 0.871]], "relaxed_in": "r²SCAN+U (U = 2.7 eV on Mo)", "starting_structure": "a calculated one from the Materials Project"}, "ground_state": {"method": "r²SCAN+U", "program": "dft", "energy_above_hull_meV_per_atom": 0, "magnetic_order": "antiferromagnetic"}, "notes_on_the_results": {"notes": ["Every transition is moved up by 0.37 eV, which makes the least direct gap 2.18 eV, as in HSE06. The band gap in HSE06 is 1.99 eV, and without phonons nothing is absorbed between the two.", "The transition across r²SCAN+U's least direct gap, at a point near k = (0.13, 0.22, 0.44), is weak: its Kane energy 2|p|²/m is 0.02 eV, as a mean over polarisations (0.00 along a, 0.00 along b and 0.06 along c). No transition at that point up to 3.0 eV higher has a mean Kane energy of 1 eV.", "Up to 9 eV, the mean ε₂, smoothed, has peaks of 0.31 at 2.9 eV, 0.83 at 3.4 eV and 3.6 at 5.1 eV.", "The mean index rises by 0.0270 from 656 to 486 nm, for an Abbe number of 49.7, which doesn't count, since the crystal absorbs at or near those wavelengths.", "Sunlight (AM1.5G) offers 14.8 mA/cm² above the band gap of 1.99 eV, of which a film 500 nm thick on a mirror, with no reflection at its front, absorbs 6.0. With only the radiative loss of a perfect absorber with that gap, a film's efficiency would be 9.3%.", "HSE06 can hold up moments and open a false gap in a compound of a 4d or 5d metal that is really a metal, as many ruthenates and molybdates are."]}, "run_times": {"this_property": ["HSE06 single point with band energies, 2 runs (44 atoms, 18 k-points, bands at 2 k-points, spin-polarised): 10 to 12 min each on 32 vCPUs (AMD EPYC).", "PBEsol+U single point, 2 runs (44 atoms, 4 k-points, spin-polarised): 77 s to 1.7 min each on 4 vCPUs.", "PBEsol+U search for the lowest filling of the orbitals (44 atoms, 4 k-points, spin-polarised, light settings): 13 min on 4 vCPUs (AMD EPYC).", "r²SCAN+U single point with independent-particle optics, 2 runs (44 atoms, 72 k-points, spin-polarised): 13 min (1 k-point for the optics, 228 empty bands) and 3.4 h (301 empty bands) on 16 vCPUs (AMD EPYC).", "Together these used 71 vCPU-hours."]}}